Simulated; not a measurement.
{"material": "CuSe₂ on Ge(111)", "family": "metallic compounds on silicon and germanium", "design": {"semiconductor": "Ge", "face": "(111)", "contact": "CuSe2"}, "name": "CuSe₂ on Ge(111)", "semiconductor": "Ge", "semiconductor_face": "(111)", "contact": "CuSe2", "contact_structure": "relaxed from COD 4105298", "contact_space_group": "Pnnm", "spin": "none, so any magnetic order is left out", "terminating_element": null, "segregated_element": null, "method": "Periodic cells of alternating semiconductor and contact, each with two interfaces and its own orientation of the contact, which takes the strain. The learned potential PET-MAD chose each cell's endings and arrangement. Our DFT code then relaxed all but the semiconductor's middle in r²SCAN (with that build's own PAW datasets, at 480 eV). That build's own runs of the bulk crystals set its energies and levels against tables of the crystals' lattices, energies of formation and HSE06 band edges. Those tables and the comparison with measurements were made beforehand, with older builds of our DFT code. The potential searched each cell twice, on slabs with 6 and with 12 Å of the contact, and the first structure was kept unless the second was over 0.02 J/m² lower by that potential. A barrier joins r²SCAN's Fermi level to the bulk's HSE06 band edges through the electrostatic potential in that middle, with spin–orbit coupling in the valence edge. It and the interface energy are means of the cell's two interfaces. The interface energy is against the bulk semiconductor and the strained contact, whose strain energy is the learned potential's, at the chemical potentials given, which are in the middle of any range that is left free, and against the pure element for any added atoms. That with no reservoir has each cell at the potentials that favour it least, of those that the two crystals allow. A relaxation has settled once its forces are under 0.12 eV/Å and the next step promises under 0.03 eV, or once they are under 0.35 eV/Å and two steps have gained under 0.03 eV.", "check_against_measurements": {"summary": "This method failed its comparison with measurements on such contacts. Against published barriers of 12 compound contacts on Si and Ge, half of them sputtered nitrides and most with one reading, it was 0.30 eV off (root mean square). The difference between two contacts was 0.36 eV off, which is worse than the 0.26 eV of predicting none, and had the right sign in only 7 of 18 pairs that differ by 0.2 eV or more. Three of the nitrides, including the worst miss, had an amorphous layer at the interface, which the calculation lacks, but it fails without them too. SiGe and interface energies are unchecked. So these values are this method's, and aren't known to be a real contact's.", "properties": {}}, "known_limit": "In the comparison with measurements, six of the seven contacts on Ge whose electron barriers were calculated under 0.35 eV measure 0.49 to 0.60 eV. So a low calculated electron barrier on Ge, or a high one for holes, is probably not a real contact's.", "notes": ["every interface is clean and at 0 K; the search lets the outer 3 to 4 Å of each crystal mix, which for a reactive metal can take up most or all of the contact, as that may be only 11 Å thick", "the search is short and can miss the lowest arrangement, and the barriers have no image lowering or band bending", "the k-mesh is shifted to leave out the zone's centre, so states at a band's very edge aren't sampled; a negative barrier means that the Fermi level lies in the band, and its size is rough", "VASP supplied the band edges' small steps from the k-mesh to the true extrema, and the spin–orbit shift"], "caution": "Some of these results are doubtful; see the notes after them.", "electron_barrier_eV": 0.4, "hole_barrier_eV": 0.25, "hse06_band_gap_eV": 0.65, "interface_energy_J_per_m2": 0.01, "interface_energy_with_no_reservoir_J_per_m2": 0.03, "values_are": "means over the cells", "cells_without_a_result": 0, "barrier_standard_error_eV": 0.1, "barrier_standard_error_is": "from the 0.14 eV by which such a contact's cells usually scatter", "chemical_potentials_against_the_elements_eV": {"Ge": 0.0, "Cu": -0.2, "Se": -0.1}, "cells": [{"contact_face": "(111)", "contact_strains_percent": [1.2, -4.4], "area_angstrom2": 83.7, "formula": "Cu19Ge98Se36", "electron_barrier_eV": 0.36, "hole_barrier_eV": 0.29, "interface_energy_J_per_m2": -0.04, "k_mesh": [4, 4, 1], "largest_force_eV_per_angstrom": 0.049, "relaxation_settled": true, "thickest_mixed_layer_angstrom": 1.1, "contact_atoms": 55, "contact_atoms_over_3.6_angstrom_from_the_semiconductors": 37, "structure_from_the_learned_potential": {"lattice_angstrom": [[-8.027, 0.0, 0.0], [2.007, -10.427, 0.0], [-2.013, 5.201, 41.163]], "species": ["Se", "Se", "Se", "Se", "Cu", "Ge", "Cu", "Cu", "Cu", "Cu", "Se", "Se", "Se", "Se", "Se", "Se", "Ge", "Ge", "Ge", "Ge", "Ge", "Ge", "Ge", "Ge", "Ge", "Ge", "Ge", "Ge", "Ge", "Ge", "Ge", "Ge", "Ge", "Ge", "Ge", "Ge", "Ge", "Ge", "Ge", "Ge", "Ge", "Ge", "Ge", "Ge", "Ge", "Ge", "Ge", "Ge", "Ge", "Ge", "Ge", "Ge", "Ge", "Ge", "Ge", "Ge", "Ge", "Ge", "Ge", "Ge", "Ge", "Ge", "Ge", "Ge", "Ge", "Ge", "Ge", "Ge", "Ge", "Ge", "Ge", "Ge", "Ge", "Ge", "Ge", "Ge", "Ge", "Ge", "Ge", "Ge", "Ge", "Ge", "Ge", "Ge", "Ge", "Ge", "Ge", "Ge", "Ge", "Ge", "Ge", "Ge", "Ge", "Ge", "Ge", "Ge", "Ge", "Ge", "Ge", "Ge", "Ge", "Ge", "Ge", "Ge", "Ge", "Ge", "Ge", "Ge", "Ge", "Ge", "Ge", "Ge", "Se", "Se", "Se", "Se", "Se", "Cu", "Se", "Cu", "Ge", "Cu", "Cu", "Se", "Se", "Se", "Se", "Cu", "Cu", "Se", "Se", "Se", "Se", "Cu", "Cu", "Se", "Se", "Se", "Se", "Cu", "Cu", "Se", "Se", "Se", "Se", "Cu", "Cu", "Se", "Se", "Se", "Se", "Cu", "Cu"], "cartesian_positions_angstrom": [[-2.893, -7.144, -17.481], [0.271, -2.016, -17.367], [-0.603, -9.626, -17.191], [-5.979, -5.346, -17.269], [-4.406, -3.614, -16.833], [-3.886, -9.273, -15.248], [-0.092, -9.317, -14.87], [0.026, -2.35, -14.967], [-5.983, -5.634, -14.903], [-4.014, -2.403, -14.575], [-6.06, -8.067, -14.341], [-3.825, -4.734, -14.377], [-0.054, -4.666, -14.354], [-1.98, -1.201, -14.285], [-1.994, -7.994, -14.186], [-6.012, -1.188, -14.169], [0.005, -4.618, -12.002], [-3.989, -4.6, -11.99], [-6.014, -8.101, -11.919], [-1.991, -1.183, -11.899], [-2.026, -8.125, -11.821], [-6.015, -1.152, -11.781], [0.002, -6.922, -11.118], [-4.026, -6.909, -11.093], [-6.017, -3.508, -11.104], [-1.983, -3.495, -11.088], [-6.036, -10.408, -11.067], [-3.98, -0.015, -11.035], [0.009, -6.946, -8.648], [-4.018, -6.941, -8.632], [-6.01, -3.487, -8.638], [-1.996, -3.482, -8.629], [-8.028, 0.005, -8.611], [-4.0, -0.006, -8.589], [-2.001, -5.797, -7.793], [-6.021, -5.794, -7.784], [0.011, -2.322, -7.792], [-4.01, -9.261, -7.789], [0.007, -9.255, -7.781], [-4.005, -2.331, -7.785], [-0.0, -2.317, -5.325], [-0.0, -9.268, -5.325], [-4.013, -2.317, -5.325], [-4.013, -9.268, -5.325], [-6.02, -5.793, -5.325], [-2.007, -5.793, -5.325], [-6.02, -1.158, -4.506], [-6.02, -8.11, -4.506], [-2.007, -1.158, -4.506], [-2.007, -8.11, -4.506], [-4.013, -4.634, -4.506], [-0.0, -4.634, -4.506], [-6.02, -1.158, -2.048], [-6.02, -8.11, -2.048], [-2.007, -1.158, -2.048], [-2.007, -8.11, -2.048], [-4.013, -4.634, -2.048], [-0.0, -4.634, -2.048], [-4.013, 0.0, -1.229], [-4.013, -6.951, -1.229], [0.0, 0.0, -1.229], [-0.0, -6.951, -1.229], [-2.007, -3.476, -1.229], [-6.02, -3.476, -1.229], [-4.013, -0.0, 1.229], [-4.013, -6.951, 1.229], [-0.0, -0.0, 1.229], [-0.0, -6.951, 1.229], [-2.007, -3.476, 1.229], [-6.02, -3.476, 1.229], [-0.0, -9.268, 2.048], [-2.007, -5.793, 2.048], [-4.013, -9.268, 2.048], [-6.02, -5.793, 2.048], [-0.0, -2.317, 2.048], [-4.013, -2.317, 2.048], [-0.0, -9.268, 4.506], [-2.007, -5.793, 4.506], [-4.013, -9.268, 4.506], [-6.02, -5.793, 4.506], [-0.0, -2.317, 4.506], [-4.013, -2.317, 4.506], [-6.02, -8.11, 5.325], [-0.0, -4.634, 5.325], [-2.007, -8.11, 5.325], [-4.013, -4.634, 5.325], [-6.02, -1.158, 5.325], [-2.007, -1.158, 5.325], [-2.012, -1.152, 7.779], [-0.002, -4.638, 7.784], [-6.035, -1.17, 7.785], [-4.02, -4.647, 7.784], [-6.026, -8.109, 7.79], [-1.997, -8.09, 7.797], [-4.03, 0.007, 8.58], [-2.016, -3.474, 8.588], [-0.007, 0.001, 8.629], [-6.023, -3.493, 8.625], [-4.024, -6.959, 8.636], [0.017, -6.937, 8.67], [-2.032, -10.387, 11.018], [-1.996, -3.456, 11.029], [-0.02, -0.004, 11.087], [-4.017, -6.986, 11.103], [-6.035, -3.495, 11.087], [0.025, -6.935, 11.154], [-4.022, -2.287, 11.781], [-2.03, -5.766, 11.85], [-0.031, -9.277, 11.901], [-0.003, -2.32, 11.907], [-4.035, -9.3, 11.942], [-5.961, -5.789, 12.012], [-1.883, -5.774, 14.216], [-4.023, -2.179, 14.208], [-0.264, -9.212, 14.24], [-0.046, -2.534, 14.252], [-3.851, -9.336, 14.318], [-1.874, -1.1, 14.456], [-5.851, -5.673, 14.484], [1.911, -9.841, 14.927], [-3.754, -4.51, 14.93], [-6.229, -1.211, 14.992], [-5.105, -7.629, 15.674], [-6.38, -9.023, 17.181], [-3.531, -4.018, 17.19], [-6.566, -1.617, 17.447], [-1.451, -6.958, 17.391], [-1.237, -4.562, 17.887], [-4.238, -9.694, 18.087], [-0.88, -2.154, 17.569], [-3.778, -7.354, 17.663], [-6.929, -4.994, 18.301], [-3.909, 0.214, 18.194], [-0.241, -8.474, 18.865], [-5.56, -3.134, 19.175], [-3.888, -1.422, 19.872], [-7.04, -6.623, 19.991], [-2.022, -4.363, 20.366], [-5.02, -9.44, 20.518], [-1.492, -1.958, 20.029], [-4.78, -7.034, 20.919], [0.658, -9.949, 20.622], [-4.335, -4.627, 20.736], [-7.261, -2.382, 20.961], [-2.399, -7.489, 21.365], [-1.046, -5.673, 22.259], [-6.143, -0.477, 22.208], [-2.366, -9.25, 22.992], [-7.397, -3.988, 22.673], [-2.563, -2.102, 23.329], [-5.39, -6.846, 23.475], [0.098, -9.5, 22.96], [-5.091, -4.411, 23.466]]}, "structure_relaxed_in_r2scan": {"lattice_angstrom": [[-8.027, 0.0, 0.0], [2.007, -10.427, 0.0], [-2.015, 5.201, 41.182]], "species": ["Se", "Se", "Se", "Se", "Cu", "Ge", "Cu", "Cu", "Cu", "Cu", "Se", "Se", "Se", "Se", "Se", "Se", "Ge", "Ge", "Ge", "Ge", "Ge", "Ge", "Ge", "Ge", "Ge", "Ge", "Ge", "Ge", "Ge", "Ge", "Ge", "Ge", "Ge", "Ge", "Ge", "Ge", "Ge", "Ge", "Ge", "Ge", "Ge", "Ge", "Ge", "Ge", "Ge", "Ge", "Ge", "Ge", "Ge", "Ge", "Ge", "Ge", "Ge", "Ge", "Ge", "Ge", "Ge", "Ge", "Ge", "Ge", "Ge", "Ge", "Ge", "Ge", "Ge", "Ge", "Ge", "Ge", "Ge", "Ge", "Ge", "Ge", "Ge", "Ge", "Ge", "Ge", "Ge", "Ge", "Ge", "Ge", "Ge", "Ge", "Ge", "Ge", "Ge", "Ge", "Ge", "Ge", "Ge", "Ge", "Ge", "Ge", "Ge", "Ge", "Ge", "Ge", "Ge", "Ge", "Ge", "Ge", "Ge", "Ge", "Ge", "Ge", "Ge", "Ge", "Ge", "Ge", "Ge", "Ge", "Ge", "Ge", "Se", "Se", "Se", "Se", "Se", "Cu", "Se", "Cu", "Ge", "Cu", "Cu", "Se", "Se", "Se", "Se", "Cu", "Cu", "Se", "Se", "Se", "Se", "Cu", "Cu", "Se", "Se", "Se", "Se", "Cu", "Cu", "Se", "Se", "Se", "Se", "Cu", "Cu", "Se", "Se", "Se", "Se", "Cu", "Cu"], "cartesian_positions_angstrom": [[-2.914, -7.106, -17.463], [0.283, -2.029, -17.385], [-0.629, -9.602, -17.233], [-5.965, -5.365, -17.282], [-4.426, -3.612, -16.822], [-3.904, -9.324, -15.207], [-0.085, -9.302, -14.921], [0.017, -2.348, -14.994], [-5.998, -5.683, -14.92], [-3.984, -2.408, -14.548], [-6.054, -8.086, -14.322], [-3.85, -4.735, -14.355], [-0.035, -4.652, -14.346], [-1.965, -1.187, -14.275], [-2.006, -8.04, -14.182], [-6.007, -1.219, -14.152], [0.005, -4.625, -11.982], [-3.989, -4.61, -11.96], [-6.013, -8.108, -11.889], [-1.994, -1.182, -11.88], [-2.027, -8.129, -11.806], [-6.019, -1.158, -11.751], [-0.001, -6.933, -11.11], [-4.021, -6.918, -11.078], [-6.015, -3.512, -11.09], [-1.985, -3.496, -11.079], [-6.037, -10.416, -11.05], [-3.984, -0.016, -11.027], [0.007, -6.95, -8.633], [-4.022, -6.944, -8.614], [-6.012, -3.49, -8.623], [-1.996, -3.482, -8.618], [-8.031, 0.002, -8.594], [-4.003, -0.01, -8.581], [-2.003, -5.798, -7.792], [-6.024, -5.795, -7.781], [0.008, -2.324, -7.79], [-4.011, -9.265, -7.789], [0.002, -9.26, -7.779], [-4.006, -2.332, -7.785], [0.0, -2.317, -5.325], [0.0, -9.268, -5.325], [-4.013, -2.317, -5.325], [-4.013, -9.268, -5.325], [-6.02, -5.793, -5.325], [-2.007, -5.793, -5.325], [-6.02, -1.158, -4.506], [-6.02, -8.11, -4.506], [-2.007, -1.158, -4.506], [-2.007, -8.11, -4.506], [-4.013, -4.634, -4.506], [0.0, -4.634, -4.506], [-6.02, -1.158, -2.048], [-6.02, -8.11, -2.048], [-2.007, -1.158, -2.048], [-2.007, -8.11, -2.048], [-4.013, -4.634, -2.048], [0.0, -4.634, -2.048], [-4.013, 0.0, -1.229], [-4.013, -6.951, -1.229], [0.0, 0.0, -1.229], [0.0, -6.951, -1.229], [-2.007, -3.476, -1.229], [-6.02, -3.476, -1.229], [-4.013, 0.0, 1.229], [-4.013, -6.951, 1.229], [0.0, 0.0, 1.229], [0.0, -6.951, 1.229], [-2.007, -3.476, 1.229], [-6.02, -3.476, 1.229], [0.0, -9.268, 2.048], [-2.007, -5.793, 2.048], [-4.013, -9.268, 2.048], [-6.02, -5.793, 2.048], [0.0, -2.317, 2.048], [-4.013, -2.317, 2.048], [0.0, -9.268, 4.506], [-2.007, -5.793, 4.506], [-4.013, -9.268, 4.506], [-6.02, -5.793, 4.506], [0.0, -2.317, 4.506], [-4.013, -2.317, 4.506], [-6.02, -8.11, 5.325], [0.0, -4.634, 5.325], [-2.007, -8.11, 5.325], [-4.013, -4.634, 5.325], [-6.02, -1.158, 5.325], [-2.007, -1.158, 5.325], [-2.009, -1.148, 7.777], [-0.002, -4.632, 7.781], [-6.033, -1.16, 7.784], [-4.018, -4.641, 7.782], [-6.024, -8.106, 7.79], [-1.998, -8.09, 7.798], [-4.026, 0.007, 8.572], [-2.015, -3.468, 8.578], [-0.005, 0.007, 8.622], [-6.021, -3.484, 8.604], [-4.023, -6.953, 8.627], [0.018, -6.93, 8.65], [-2.02, -10.391, 11.014], [-1.992, -3.454, 11.022], [-0.012, 0.011, 11.084], [-4.001, -6.979, 11.097], [-6.037, -3.487, 11.067], [0.029, -6.929, 11.137], [-4.021, -2.291, 11.762], [-2.018, -5.756, 11.841], [-0.026, -9.267, 11.886], [0.001, -2.309, 11.876], [-4.016, -9.297, 11.919], [-5.955, -5.78, 11.967], [-1.898, -5.751, 14.222], [-4.042, -2.178, 14.206], [-0.282, -9.201, 14.237], [-0.06, -2.499, 14.228], [-3.872, -9.349, 14.314], [-1.903, -1.086, 14.442], [-5.878, -5.655, 14.453], [1.885, -9.808, 14.934], [-3.778, -4.496, 14.928], [-6.237, -1.222, 15.004], [-5.093, -7.589, 15.608], [-6.321, -8.986, 17.168], [-3.529, -4.051, 17.206], [-6.554, -1.641, 17.435], [-1.421, -6.999, 17.414], [-1.225, -4.598, 17.896], [-4.228, -9.703, 18.098], [-0.866, -2.191, 17.568], [-3.776, -7.383, 17.63], [-6.931, -5.019, 18.35], [-3.918, 0.227, 18.261], [-0.222, -8.479, 18.899], [-5.493, -3.194, 19.118], [-3.909, -1.452, 19.904], [-7.053, -6.639, 20.04], [-2.022, -4.367, 20.364], [-5.02, -9.433, 20.539], [-1.491, -1.958, 19.999], [-4.792, -7.038, 20.983], [0.676, -9.969, 20.608], [-4.336, -4.646, 20.762], [-7.239, -2.403, 20.929], [-2.403, -7.49, 21.389], [-1.03, -5.668, 22.212], [-6.117, -0.531, 22.157], [-2.397, -9.273, 22.992], [-7.376, -4.014, 22.641], [-2.573, -1.996, 23.461], [-5.384, -6.832, 23.512], [0.076, -9.541, 22.977], [-5.121, -4.374, 23.557]]}}, {"contact_face": "(111)", "contact_strains_percent": [1.2, -4.4], "area_angstrom2": 83.7, "formula": "Cu19Ge97Se37", "electron_barrier_eV": 0.45, "hole_barrier_eV": 0.2, "interface_energy_J_per_m2": 0.07, "k_mesh": [4, 4, 1], "largest_force_eV_per_angstrom": 0.075, "relaxation_settled": true, "thickest_mixed_layer_angstrom": 0.7, "contact_atoms": 56, "contact_atoms_over_3.6_angstrom_from_the_semiconductors": 41, "structure_from_the_learned_potential": {"lattice_angstrom": [[-8.027, 0.0, 0.0], [2.007, -10.427, 0.0], [1.94, -4.822, 40.956]], "species": ["Se", "Se", "Se", "Cu", "Se", "Cu", "Cu", "Cu", "Cu", "Se", "Se", "Se", "Se", "Se", "Se", "Ge", "Ge", "Ge", "Ge", "Ge", "Ge", "Ge", "Ge", "Ge", "Ge", "Ge", "Ge", "Ge", "Ge", "Ge", "Ge", "Ge", "Ge", "Ge", "Ge", "Ge", "Ge", "Ge", "Ge", "Ge", "Ge", "Ge", "Ge", "Ge", "Ge", "Ge", "Ge", "Ge", "Ge", "Ge", "Ge", "Ge", "Ge", "Ge", "Ge", "Ge", "Ge", "Ge", "Ge", "Ge", "Ge", "Ge", "Ge", "Ge", "Ge", "Ge", "Ge", "Ge", "Ge", "Ge", "Ge", "Ge", "Ge", "Ge", "Ge", "Ge", "Ge", "Ge", "Ge", "Ge", "Ge", "Ge", "Ge", "Ge", "Ge", "Ge", "Ge", "Ge", "Ge", "Ge", "Ge", "Ge", "Ge", "Ge", "Ge", "Ge", "Ge", "Ge", "Ge", "Ge", "Ge", "Ge", "Ge", "Ge", "Ge", "Ge", "Ge", "Ge", "Ge", "Ge", "Ge", "Se", "Se", "Se", "Se", "Se", "Se", "Ge", "Cu", "Cu", "Cu", "Se", "Cu", "Se", "Se", "Se", "Se", "Cu", "Cu", "Se", "Se", "Se", "Se", "Cu", "Cu", "Se", "Se", "Se", "Se", "Cu", "Cu", "Se", "Se", "Se", "Se", "Cu", "Cu", "Se", "Se", "Se", "Se", "Cu", "Cu"], "cartesian_positions_angstrom": [[-0.979, -9.368, -17.236], [-6.122, -4.181, -17.226], [-0.036, -1.192, -16.979], [-4.54, -8.035, -16.392], [-2.629, -6.756, -15.737], [-0.65, -2.973, -15.502], [-0.188, -9.474, -14.906], [-7.951, -0.105, -14.876], [-6.075, -3.645, -14.694], [-6.199, -8.169, -14.454], [-5.93, -1.255, -14.264], [-2.112, -1.373, -14.265], [-3.913, -4.413, -14.242], [-0.044, -4.86, -14.187], [-2.258, -8.596, -14.183], [-6.009, -8.143, -12.036], [-4.024, -4.598, -11.918], [-5.997, -1.17, -11.908], [-1.989, -1.202, -11.896], [-0.002, -4.58, -11.86], [-1.977, -8.046, -11.849], [-4.044, -6.933, -11.139], [0.072, -6.918, -11.11], [-8.009, -0.006, -11.117], [-1.984, -10.412, -11.099], [-6.013, -3.457, -11.039], [-2.023, -3.488, -11.018], [-4.024, -6.952, -8.659], [-8.017, 0.006, -8.647], [0.01, -6.964, -8.641], [-4.003, 0.004, -8.634], [-6.012, -3.476, -8.596], [-2.002, -3.478, -8.582], [-4.006, -9.264, -7.796], [-2.007, -5.808, -7.794], [0.01, -9.273, -7.788], [-6.021, -5.799, -7.784], [0.008, -2.308, -7.781], [-4.009, -2.309, -7.775], [-0.0, -2.317, -5.325], [-0.0, -9.268, -5.325], [-4.013, -2.317, -5.325], [-4.013, -9.268, -5.325], [-6.02, -5.793, -5.325], [-2.007, -5.793, -5.325], [-6.02, -1.158, -4.506], [-6.02, -8.11, -4.506], [-2.007, -1.158, -4.506], [-2.007, -8.11, -4.506], [-4.013, -4.634, -4.506], [-0.0, -4.634, -4.506], [-6.02, -1.158, -2.048], [-6.02, -8.11, -2.048], [-2.007, -1.158, -2.048], [-2.007, -8.11, -2.048], [-4.013, -4.634, -2.048], [-0.0, -4.634, -2.048], [-4.013, 0.0, -1.229], [-4.013, -6.951, -1.229], [0.0, 0.0, -1.229], [-0.0, -6.951, -1.229], [-2.007, -3.476, -1.229], [-6.02, -3.476, -1.229], [-4.013, -0.0, 1.229], [-4.013, -6.951, 1.229], [-0.0, -0.0, 1.229], [-0.0, -6.951, 1.229], [-2.007, -3.476, 1.229], [-6.02, -3.476, 1.229], [-0.0, -9.268, 2.048], [-2.007, -5.793, 2.048], [-4.013, -9.268, 2.048], [-6.02, -5.793, 2.048], [-0.0, -2.317, 2.048], [-4.013, -2.317, 2.048], [-0.0, -9.268, 4.506], [-2.007, -5.793, 4.506], [-4.013, -9.268, 4.506], [-6.02, -5.793, 4.506], [-0.0, -2.317, 4.506], [-4.013, -2.317, 4.506], [-6.02, -8.11, 5.325], [-0.0, -4.634, 5.325], [-2.007, -8.11, 5.325], [-4.013, -4.634, 5.325], [-6.02, -1.158, 5.325], [-2.007, -1.158, 5.325], [-6.022, -1.146, 7.779], [-2.002, -8.086, 7.785], [-6.012, -8.107, 7.787], [-4.027, -4.644, 7.788], [-2.013, -1.176, 7.794], [-0.006, -4.648, 7.787], [-2.006, -10.401, 8.593], [-6.035, -3.468, 8.591], [-0.009, 0.004, 8.605], [0.013, -6.961, 8.647], [-2.017, -3.507, 8.636], [-4.013, -6.952, 8.656], [-6.041, -3.484, 11.035], [-2.045, -10.388, 11.04], [-6.011, -10.403, 11.056], [0.002, -6.969, 11.124], [-2.027, -3.524, 11.106], [-4.054, -6.959, 11.133], [-4.032, -2.283, 11.782], [-0.024, -2.305, 11.81], [-2.018, -5.857, 11.96], [-0.011, -9.312, 11.915], [-6.042, -5.76, 11.942], [-4.03, -9.264, 11.975], [-4.197, -2.137, 14.123], [0.035, -2.29, 14.2], [-1.63, -6.306, 14.322], [-5.809, -5.412, 14.266], [-4.146, -9.427, 14.329], [0.133, -9.327, 14.356], [-2.099, -1.281, 14.84], [-5.048, -7.439, 15.077], [-2.053, -8.663, 15.113], [0.131, -4.703, 15.207], [-2.183, -4.3, 15.771], [-3.563, -5.573, 17.162], [-2.168, -1.862, 17.135], [-5.062, -7.349, 17.388], [-2.053, -9.31, 17.501], [0.838, -4.306, 17.562], [0.713, -6.646, 18.135], [-4.408, -1.321, 17.994], [0.266, -9.013, 17.94], [-4.893, -3.752, 17.868], [-1.703, -6.246, 18.647], [-6.78, -0.975, 18.41], [-0.049, -2.764, 19.488], [-3.334, -7.984, 19.235], [-4.748, -9.785, 20.114], [-1.697, -4.472, 20.195], [1.246, -6.82, 20.585], [-3.755, -1.566, 20.532], [0.842, -9.232, 20.523], [-4.1, -3.979, 20.728], [-1.446, -1.194, 20.953], [-4.456, -6.416, 20.801], [-1.526, -8.753, 21.314], [-6.464, -3.544, 21.33], [0.143, -5.396, 22.293], [-3.15, -10.458, 21.96], [-6.367, -1.852, 23.029], [-1.495, -7.146, 23.029], [1.497, -9.362, 23.478], [-3.406, -4.22, 23.471], [-0.84, -1.36, 23.487], [-3.87, -6.616, 23.226]]}, "structure_relaxed_in_r2scan": {"lattice_angstrom": [[-8.027, 0.0, 0.0], [2.007, -10.427, 0.0], [1.967, -4.886, 40.982]], "species": ["Se", "Se", "Se", "Cu", "Se", "Cu", "Cu", "Cu", "Cu", "Se", "Se", "Se", "Se", "Se", "Se", "Ge", "Ge", "Ge", "Ge", "Ge", "Ge", "Ge", "Ge", "Ge", "Ge", "Ge", "Ge", "Ge", "Ge", "Ge", "Ge", "Ge", "Ge", "Ge", "Ge", "Ge", "Ge", "Ge", "Ge", "Ge", "Ge", "Ge", "Ge", "Ge", "Ge", "Ge", "Ge", "Ge", "Ge", "Ge", "Ge", "Ge", "Ge", "Ge", "Ge", "Ge", "Ge", "Ge", "Ge", "Ge", "Ge", "Ge", "Ge", "Ge", "Ge", "Ge", "Ge", "Ge", "Ge", "Ge", "Ge", "Ge", "Ge", "Ge", "Ge", "Ge", "Ge", "Ge", "Ge", "Ge", "Ge", "Ge", "Ge", "Ge", "Ge", "Ge", "Ge", "Ge", "Ge", "Ge", "Ge", "Ge", "Ge", "Ge", "Ge", "Ge", "Ge", "Ge", "Ge", "Ge", "Ge", "Ge", "Ge", "Ge", "Ge", "Ge", "Ge", "Ge", "Ge", "Ge", "Ge", "Se", "Se", "Se", "Se", "Se", "Se", "Ge", "Cu", "Cu", "Cu", "Se", "Cu", "Se", "Se", "Se", "Se", "Cu", "Cu", "Se", "Se", "Se", "Se", "Cu", "Cu", "Se", "Se", "Se", "Se", "Cu", "Cu", "Se", "Se", "Se", "Se", "Cu", "Cu", "Se", "Se", "Se", "Se", "Cu", "Cu"], "cartesian_positions_angstrom": [[-0.981, -9.309, -17.285], [-6.148, -4.16, -17.246], [-0.084, -1.178, -17.022], [-4.571, -7.995, -16.372], [-2.642, -6.765, -15.682], [-0.652, -2.948, -15.498], [-0.208, -9.49, -14.95], [-7.956, -0.122, -14.926], [-6.083, -3.65, -14.718], [-6.204, -8.223, -14.416], [-5.937, -1.298, -14.249], [-2.116, -1.381, -14.273], [-3.936, -4.423, -14.232], [-0.047, -4.834, -14.191], [-2.288, -8.645, -14.169], [-6.011, -8.149, -11.998], [-4.013, -4.612, -11.895], [-5.995, -1.189, -11.886], [-1.986, -1.215, -11.886], [0.004, -4.598, -11.842], [-1.986, -8.077, -11.838], [-4.039, -6.949, -11.114], [0.059, -6.937, -11.101], [-8.011, -0.017, -11.106], [-1.986, -10.436, -11.083], [-6.007, -3.478, -11.028], [-2.017, -3.501, -11.007], [-4.022, -6.957, -8.635], [-8.02, -0.004, -8.632], [0.01, -6.968, -8.628], [-3.997, -0.004, -8.613], [-6.014, -3.485, -8.584], [-1.999, -3.483, -8.571], [-4.007, -9.274, -7.797], [-2.005, -5.812, -7.793], [0.012, -9.276, -7.785], [-6.02, -5.805, -7.782], [0.008, -2.316, -7.778], [-4.009, -2.319, -7.776], [0.0, -2.317, -5.325], [0.0, -9.268, -5.325], [-4.013, -2.317, -5.325], [-4.013, -9.268, -5.325], [-6.02, -5.793, -5.325], [-2.007, -5.793, -5.325], [-6.02, -1.158, -4.506], [-6.02, -8.11, -4.506], [-2.007, -1.158, -4.506], [-2.007, -8.11, -4.506], [-4.013, -4.634, -4.506], [0.0, -4.634, -4.506], [-6.02, -1.158, -2.048], [-6.02, -8.11, -2.048], [-2.007, -1.158, -2.048], [-2.007, -8.11, -2.048], [-4.013, -4.634, -2.048], [0.0, -4.634, -2.048], [-4.013, 0.0, -1.229], [-4.013, -6.951, -1.229], [0.0, 0.0, -1.229], [0.0, -6.951, -1.229], [-2.007, -3.476, -1.229], [-6.02, -3.476, -1.229], [-4.013, 0.0, 1.229], [-4.013, -6.951, 1.229], [0.0, 0.0, 1.229], [0.0, -6.951, 1.229], [-2.007, -3.476, 1.229], [-6.02, -3.476, 1.229], [0.0, -9.268, 2.048], [-2.007, -5.793, 2.048], [-4.013, -9.268, 2.048], [-6.02, -5.793, 2.048], [0.0, -2.317, 2.048], [-4.013, -2.317, 2.048], [0.0, -9.268, 4.506], [-2.007, -5.793, 4.506], [-4.013, -9.268, 4.506], [-6.02, -5.793, 4.506], [0.0, -2.317, 4.506], [-4.013, -2.317, 4.506], [-6.02, -8.11, 5.325], [0.0, -4.634, 5.325], [-2.007, -8.11, 5.325], [-4.013, -4.634, 5.325], [-6.02, -1.158, 5.325], [-2.007, -1.158, 5.325], [-6.025, -1.137, 7.777], [-2.013, -8.078, 7.782], [-6.02, -8.098, 7.786], [-4.026, -4.636, 7.786], [-2.016, -1.164, 7.791], [-0.004, -4.638, 7.785], [-2.01, -10.391, 8.579], [-6.033, -3.456, 8.58], [-0.013, 0.013, 8.593], [0.003, -6.953, 8.63], [-2.015, -3.495, 8.615], [-4.022, -6.942, 8.649], [-6.041, -3.492, 11.028], [-2.057, -10.39, 11.025], [-6.013, -10.4, 11.047], [-0.011, -6.966, 11.11], [-2.026, -3.52, 11.086], [-4.048, -6.953, 11.13], [-4.032, -2.285, 11.747], [-0.023, -2.304, 11.782], [-2.015, -5.846, 11.964], [-0.023, -9.311, 11.871], [-6.054, -5.769, 11.927], [-4.036, -9.26, 11.957], [-4.192, -2.146, 14.099], [0.014, -2.299, 14.19], [-1.701, -6.28, 14.341], [-5.87, -5.417, 14.261], [-4.166, -9.39, 14.32], [0.104, -9.303, 14.328], [-2.107, -1.24, 14.778], [-4.948, -7.367, 15.14], [-2.083, -8.658, 15.125], [0.053, -4.714, 15.183], [-2.194, -4.184, 15.876], [-3.563, -5.476, 17.256], [-2.145, -1.857, 17.096], [-5.014, -7.285, 17.452], [-2.018, -9.326, 17.53], [0.799, -4.302, 17.529], [0.754, -6.613, 18.131], [-4.388, -1.31, 18.08], [0.309, -9.004, 17.937], [-4.966, -3.588, 17.361], [-1.686, -6.264, 18.643], [-6.785, -0.989, 18.417], [-0.003, -2.756, 19.54], [-3.262, -8.034, 19.316], [-4.731, -9.8, 20.125], [-1.653, -4.487, 20.197], [1.259, -6.854, 20.579], [-3.734, -1.648, 20.548], [0.816, -9.266, 20.453], [-3.973, -4.004, 21.059], [-1.427, -1.201, 20.976], [-4.449, -6.408, 20.803], [-1.558, -8.769, 21.283], [-6.423, -3.582, 21.35], [0.125, -5.402, 22.233], [-3.155, -10.51, 21.946], [-6.34, -1.883, 23.045], [-1.498, -7.166, 22.999], [1.496, -9.396, 23.478], [-3.402, -4.278, 23.523], [-0.86, -1.373, 23.507], [-3.882, -6.677, 23.216]]}}], "notes_on_the_results": {"notes": ["a negative interface energy may mean that the two crystals gain by reacting, or may come from where a free chemical potential was put in its range. The barrier is that of the arrangements found, and another search could give a different one"]}, "run_times": ["structure search with the learned potential PET-MAD, 2 runs (156 atoms): 747 to 756 s each on 16 vCPUs (AMD EPYC).", "structure search with the learned potential PET-MAD, 2 runs (153 atoms): 1,325 to 1,342 s each on 16 vCPUs (Intel Xeon).", "r²SCAN relaxation of a contact's cell in our DFT code, 2 runs (153 atoms): 107 to 154 s each on 32 vCPUs (AMD EPYC, Intel Xeon).", "r²SCAN single point of a contact's cell in our DFT code, 2 runs (153 atoms): 106 to 123 s each on 32 vCPUs (AMD EPYC, Intel Xeon).", "r²SCAN single point of the bulk semiconductor in our DFT code (2 atoms): 5 s on 16 vCPUs (Intel Xeon).", "r²SCAN single points of the bulk references in our DFT code (2 atoms): 3 s on 16 vCPUs (AMD EPYC).", "r²SCAN single points of the bulk references in our DFT code, 3 runs (1 to 6 atoms): 4 to 7 s each on 8 vCPUs (AMD EPYC, Intel Xeon)."]}